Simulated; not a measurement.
{"formula": "La2C3", "space_group": "I-43d", "property": "orbital make-up of the electronic states", "method": {"name": "r²SCAN, with Löwdin's projections of the states", "program": "our DFT code", "known_error": "In our tests on 61 crystals, our DFT code and VASP agreed within 0.05 eV on a centre and 1 point on a share nine times in ten, but another choice of orbitals often changes a share by 10 to 60% of itself, and typically moves a centre by 0.1 eV, or by 0.3 for an early metal's d and 0.7 for a metal's p."}, "notes": ["Our DFT code projects the states on free atoms' orbitals, made orthogonal by Löwdin's method, and our own script averages over energy, so counts and shares are approximate.", "A shell's centre is the mean energy of the middle 80% of its filled states, over all its element's atoms, and its marks are the means around their 10% and 90% points. Its count includes its share of the bonds, so a formally empty shell has one too.", "Energies are from the Fermi level, and states are counted down to −12 eV, or −17 for La 5d and C 2p. A shell may have gaps between its marks, so its centre is a mean and needn't be a level. Weight in a distant band can pull a mark far out, and the centre too.", "Densities of states are of both spins, and are converged to about 5%, except beside narrow peaks and in dips. Those at the Fermi level are averaged over about 0.1 eV, so beside a steep edge they take in its tail.", "The rest of the states lies in shells that aren't named, such as most elements' outer s, or in no orbital, as between the atoms. Most metals' empty p shells aren't projected on, so their neighbours' counts and shares take in part of that weight.", "The d shell of La is wide enough to take in part of the neighbours' states, so its weight in the filled states and at the Fermi level can be too high.", "The f shell of La is empty in the free atom, so its count is mixed in from other states, and its weight in the filled states and at the Fermi level depends much on the projection."], "values": {"filled_shells": {"La 5d": {"electrons_per_atom": 1.9, "centre_eV": -2.85, "lower_mark_eV": -8.2, "upper_mark_eV": -0.2}, "La 4f": {"electrons_per_atom": 0.2, "centre_eV": -2.4, "lower_mark_eV": -6.1, "upper_mark_eV": -0.2}, "C 2p": {"electrons_per_atom": 3.0, "centre_eV": -4.55, "lower_mark_eV": -9.6, "upper_mark_eV": -2.2}}, "states_at_the_fermi_level_per_eV_per_atom": 0.46, "mean_states_per_eV_per_atom_in_ranges_from_the_fermi_level": {"−1.5 to 0 eV": 0.4, "−0.3 to 0 eV": 0.58, "0 to 0.3 eV": 0.66, "0 to 1.5 eV": 0.51}, "shares_at_the_fermi_level_percent": {"La 5d": 50, "C 2p": 33, "La 4f": 11, "the rest": 7}, "states_at_the_fermi_level_per_eV_per_atom_of_its_element": {"La 5d": 0.57, "La 4f": 0.12, "C 2p": 0.25}}, "structure": {"cell": {"a": 8.835}, "sites": [["La", "16c", 0.0521, 0.0521, 0.0521], ["C", "24d", 0.3004, 0, 0.25]], "relaxed_in": "r²SCAN", "starting_structure": "a measured one from the Crystallography Open Database"}, "ground_state": {"method": "r²SCAN", "program": "our DFT code", "energy_above_hull_meV_per_atom": 14, "magnetic_order": "none"}, "notes_on_the_results": {"notes": ["Within 1.5 eV of the Fermi level the density of states, per eV and atom and averaged over about 0.1 eV, is highest (0.92) at −0.30 eV. It stays above half of that from −0.53 to −0.12 eV. Unaveraged, it is under 0.002, as in a gap or a very light band, from about −3.28 to −1.08 eV."]}, "run_times": {"this_property": ["Our DFT code, r²SCAN single point with density of states (20 atoms, 6×6×6 k-mesh, 11×11×11 k-mesh for the density of states): 27 s on 16 vCPUs (AMD EPYC)."]}}